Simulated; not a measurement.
{"material": "HfO2 with Ca on 3.12% of the cation sites and compensating vacancies on 1.56% of the O sites, as a (111) film at +2% biaxial strain", "series": ["Fluorite oxides with 1 Ca on cation sites and 1 anion vacancy, in a cell of 32 formula units, as a (111) film at +2% strain: the host changes", "HfO2 with 1 X on cation sites and 1 anion vacancy, in a cell of 32 formula units, as a (111) film at +2% strain: the element X changes", "HfO2 with 1 Ca on cation sites and 1 anion vacancy, in a cell of 32 formula units, as a (111) film: the strain changes", "HfO2 with n Ca on cation sites and n anion vacancies, in a cell of 32 formula units, as a (111) film at +2% strain: the number n changes"], "method": "Plane-wave PAW DFT in our DFT code, with static nuclei, in a neutral periodic cell of 32 formula units, Hf31CaO63. Structures were searched with the learned potential PET-MAD, which also proposed the steps, and relaxed on r²SCAN+rVV10's forces at the k-point (¼, ¼, ¼). Values in r²SCAN, PBEsol and LDA are each relaxed again in that functional, on its own lattice, and HSE06's are single points on the r²SCAN+rVV10 structures. Energies, gaps and charges are taken on four k-points that include Γ, after a search for lower electronic states, which also tries spin in the main method, and in the others if the gap is narrow. A gap is between the last filled and the first empty level there, a defect's included. The smooth cutoff is centred at 570 eV, or 510 eV in HSE06. The film is a bulk cell with no surfaces, whose plane is held at this strain from the same composition's stress-free polar phase (positive is tensile). It can stretch and shear out of that plane. The polar phase's long axis is a, its polar and spacer layers alternate along b, and its polar axis is c. Space groups are those of the pure oxides. The starting state was tested for a plateau by relaxing its atoms further, towards 0.001 eV/Å, and then its cell if they moved, and any fall of over 0.5 meV per formula unit was kept. The reversed states and any minimum on a route weren't tested so. The cations are in one fixed quasi-random arrangement. Coordinations are Hoppe's effective ones, with their weighted bond lengths. The dopants' and vacancies' sites aren't searched again in the reversed state, so it can differ in energy. Uniform reversal is a climbing elastic band on which the rows of anions along c are held in step, as is the ions' net shift along a and b. The atoms are otherwise free. A barrier is its top over the starting state. That top wasn't tested for a second unstable direction, so a lower way may lie beside it. The polarisation is half the charge that a reversal moves along c, by Berry phases. Those phases, and the images' and the reversed state's energies, are at (¼, ¼, ¼). The steepest slope is the field along c at which the band's own path would run downhill throughout. Nothing is relaxed in a field, so it only estimates the intrinsic coercive field. Real films switch by nuclei and moving walls, at lower fields. The free path holds no atoms, and its barrier depends on the cell's size. It was searched with PET-MAD, on which its way between the saddles rests. The other methods have only the saddle that is highest in the main one.", "known_errors": ["The checks against measurements give mean differences, for r²SCAN+rVV10 unless another method is named. Our marks were set beforehand. A value's is in brackets, and changes between compositions or stresses have to be within 50% of their size, with 80% going the right way.", "The polarisation by the tetragonal route, against spontaneous ones inferred from Y-doped HfO2 films: 12% off on 3 values (mark 20%). This met our marks.", "That polarisation, against √3 times the remanent one of (111) HfO2 films with Ce, Y or Zr: 2.1 times as large on 5 values (mark 20%); the changes are 46% off; 2 of 2 go the right way. This missed our marks. A remanent value counts only the part of a film that is polar and switches.", "The steepest slope of a uniform reversal's energy against its polarisation, on the route where it's least, against the coercive fields along c of (111) HfO2 films with Ce, Y or Zr: 7.7 times as large on 5 values (mark 50%). This missed our marks. Films switch by nuclei and moving walls.", "Barriers have no measured values. Other dopants weren't checked, nor the effects of vacancies or strain.", "VASP's r²SCAN+rVV10 differs by 4% on 22 barriers (of 74 meV per formula unit on average).", "In undoped crystals, on 24 barriers (of 106 meV per formula unit on average), the differences from the RPA are 5% for r²SCAN+rVV10, 7% for r²SCAN, 5% for PBEsol, 9% for LDA and 12% for HSE06.", "The free path is searched twice, the second time harder, and the lower sound one is kept. ", "Our DFT code warns that the Berry phases' mesh is coarse, but 2×2×4 k-points changed 15 polarisations by 0.3% at most.", "Another quasi-random arrangement of the dopants changed 48 uniform barriers by 11% on average, and 37 meV per formula unit at most."], "doubts": ["Some of these results are doubtful; see the notes after them."], "starting_state": {"r²SCAN+rVV10": {"a_b_c_A": [5.282, 5.065, 5.094], "angles_deg": [91.4, 91.4, 91.3], "volume_per_cation_site_A3": 34.04, "by_element": {"Ca": {"coordination": 6.0, "bond_A": 2.313, "bader_charge_e": 1.58}, "Hf": {"coordination": 6.6, "bond_A": 2.137, "bader_charge_e": 2.73}, "O": {"coordination": 3.4, "bond_A": 2.14, "bader_charge_e": -1.37}}, "mean_anion_shifts_from_fluorite_A": {"tetragonal_along_a": 0.352, "polar_along_c": 0.256, "antipolar_along_c": 0.259}, "mean_stress_in_the_plane_GPa": 6.7}, "gap_eV": {"r²SCAN+rVV10": 4.07, "HSE06": 5.22}}, "uniform_reversal": {"by the tetragonal structure": {"motion": "The threefold oxygens go back through their fluorite sites, and the same layers end polar.", "barrier_meV_per_formula_unit": {"r²SCAN+rVV10": 48.8, "r²SCAN": 47.6, "PBEsol": 45.0, "LDA": 43.7, "HSE06": 49.3}, "polarisation_uC_per_cm2": {"r²SCAN+rVV10": 44.4, "r²SCAN": 42.4, "PBEsol": 45.0, "LDA": 47.6}, "steepest_slope_as_a_field_there_and_back_MV_per_cm": {"r²SCAN+rVV10": [12.1, 9.1], "r²SCAN": [12.1, 7.8], "PBEsol": [11.8, 8.4], "LDA": [12.0, 9.9]}, "reversed_state's_energy_meV_per_formula_unit": {"r²SCAN+rVV10": 10.7, "r²SCAN": 9.9, "PBEsol": 9.2, "LDA": 9.9}, "r²SCAN+rVV10": {"tetragonal_minimum": "none, so the band may pass by other structures", "polarisation_normal_to_the_film_uC_per_cm2": 25.3, "anions'_mean_travel_against_the_cations_A": 0.494, "effective_charge_of_an_anion_over_that_travel_e": -1.94, "images": {"charge_switched_uC_per_cm2": [0.0, 5.4, 11.4, 17.9, 24.3, 29.6, 40.7, 48.9, 59.4, 68.2, 76.0, 82.8, 88.8], "energy_meV_per_formula_unit": [0.0, 6.1, 20.5, 36.2, 46.0, 48.6, 42.4, 39.0, 41.4, 39.3, 29.1, 16.3, 10.7], "largest_force_left_eV_per_A": 0.05}}, "top": {"r²SCAN+rVV10": {"a_b_c_A": [5.226, 5.087, 5.078], "angles_deg": [91.4, 92.3, 91.7], "volume_per_cation_site_A3": 33.7, "by_element": {"Ca": {"coordination": 6.4, "bond_A": 2.331, "bader_charge_e": 1.59}, "Hf": {"coordination": 6.3, "bond_A": 2.125, "bader_charge_e": 2.73}, "O": {"coordination": 3.2, "bond_A": 2.129, "bader_charge_e": -1.37}}, "mean_anion_shifts_from_fluorite_A": {"tetragonal_along_a": 0.295, "polar_along_c": 0.084, "antipolar_along_c": 0.07}, "mean_stress_in_the_plane_GPa": 3.4}, "gap_eV": {"r²SCAN+rVV10": 4.53, "HSE06": 5.71}}}, "with the layers changing roles": {"motion": "The spacer layers turn polar as the polar ones turn into spacers. Halfway is the Pbcn structure, or the tetragonal one where the antipolar shift vanishes.", "barrier_meV_per_formula_unit": {"r²SCAN+rVV10": 68.7, "r²SCAN": 45.3, "PBEsol": 65.6, "LDA": 98.5, "HSE06": 38.3}, "HSE06_along_the_band": {"about": "The r²SCAN+rVV10 top is image 8, where the start is 0. HSE06 was run on each inner image whose r²SCAN+rVV10 energy over the start is positive and exceeds 80% of HSE06's at that top, and its highest counts as its top. Its own path wasn't relaxed.", "energy_by_image_meV_per_formula_unit": {"2": 20.5, "3": 31.4, "4": 33.8, "5": 33.2, "6": 31.6, "7": 26.9, "8": 35.3, "9": 38.3, "10": 27.7}}, "another_way": "In r²SCAN+rVV10 this band keeps an antipolar shift halfway, as the Pbcn structure does. A second band to the same state, begun by the tetragonal structure, has a barrier of 54.5 meV per formula unit. So this route's other values aren't for the lowest way to that state.", "polarisation_uC_per_cm2": {"r²SCAN+rVV10": 45.5, "r²SCAN": 43.4, "PBEsol": 46.0, "LDA": 48.7}, "steepest_slope_as_a_field_there_and_back_MV_per_cm": {"r²SCAN+rVV10": [14.0, 12.9], "r²SCAN": [10.5, 9.3], "PBEsol": [14.5, 13.1], "LDA": [17.3, 13.7]}, "reversed_state's_energy_meV_per_formula_unit": {"r²SCAN+rVV10": 10.3, "r²SCAN": 9.8, "PBEsol": 10.9, "LDA": 12.5}, "antipolar_shift_near_halfway_A": {"r²SCAN+rVV10": 0.33, "r²SCAN": 0.34, "PBEsol": 0.33, "LDA": 0.22}, "r²SCAN+rVV10": {"polarisation_normal_to_the_film_uC_per_cm2": 25.9, "anions'_mean_travel_against_the_cations_A": 0.506, "effective_charge_of_an_anion_over_that_travel_e": -1.94, "images": {"charge_switched_uC_per_cm2": [0.0, 7.3, 15.4, 23.6, 30.3, 35.1, 37.7, 48.9, 57.4, 67.1, 75.9, 83.9, 91.1], "energy_meV_per_formula_unit": [0.0, 10.1, 33.6, 52.9, 62.1, 65.8, 66.8, 67.0, 68.7, 60.8, 40.6, 19.5, 10.3], "largest_force_left_eV_per_A": 0.04}}, "top": {"r²SCAN+rVV10": {"a_b_c_A": [5.475, 5.019, 5.167], "angles_deg": [91.1, 88.5, 89.6], "volume_per_cation_site_A3": 35.47, "by_element": {"Ca": {"coordination": 5.5, "bond_A": 2.294, "bader_charge_e": 1.59}, "Hf": {"coordination": 5.8, "bond_A": 2.09, "bader_charge_e": 2.73}, "O": {"coordination": 2.9, "bond_A": 2.095, "bader_charge_e": -1.37}}, "mean_anion_shifts_from_fluorite_A": {"tetragonal_along_a": 0.464, "polar_along_c": -0.069, "antipolar_along_c": 0.304}, "mean_stress_in_the_plane_GPa": 2.6}, "gap_eV": {"r²SCAN+rVV10": 4.29, "HSE06": 5.46}}}, "across the cation planes": {"motion": "The threefold oxygens go on through a plane of cations, by the Pbcm structure. That moves charge the opposite way to the other two routes.", "barrier_meV_per_formula_unit": {"r²SCAN+rVV10": 170.2, "r²SCAN": 179.6, "PBEsol": 167.4, "LDA": 168.6, "HSE06": 194.5}, "polarisation_uC_per_cm2": {"r²SCAN+rVV10": 70.1, "r²SCAN": 71.6, "PBEsol": 69.6, "LDA": 68.9}, "steepest_slope_as_a_field_there_and_back_MV_per_cm": {"r²SCAN+rVV10": [19.6, 18.0], "r²SCAN": [19.8, 18.8], "PBEsol": [20.0, 18.4], "LDA": [21.3, 19.2]}, "reversed_state's_energy_meV_per_formula_unit": {"r²SCAN+rVV10": -1.3, "r²SCAN": -2.0, "PBEsol": -1.5, "LDA": -1.0}, "r²SCAN+rVV10": {"polarisation_normal_to_the_film_uC_per_cm2": 39.8, "anions'_mean_travel_against_the_cations_A": 0.745, "effective_charge_of_an_anion_over_that_travel_e": -2.03, "images": {"charge_switched_uC_per_cm2": [0.0, 7.4, 17.4, 30.8, 47.7, 66.9, 88.2, 107.3, 122.3, 132.8, 140.1], "energy_meV_per_formula_unit": [0.0, 10.0, 48.3, 101.4, 151.0, 169.6, 148.7, 97.3, 41.5, 7.6, -1.3], "largest_force_left_eV_per_A": 0.03}}, "top": {"r²SCAN+rVV10": {"a_b_c_A": [5.313, 5.006, 5.044], "angles_deg": [92.7, 91.6, 91.6], "volume_per_cation_site_A3": 33.47, "by_element": {"Ca": {"coordination": 5.7, "bond_A": 2.325, "bader_charge_e": 1.59}, "Hf": {"coordination": 6.1, "bond_A": 2.123, "bader_charge_e": 2.71}, "O": {"coordination": 3.1, "bond_A": 2.116, "bader_charge_e": -1.36}}, "mean_anion_shifts_from_fluorite_A": {"tetragonal_along_a": 0.344, "polar_along_c": 0.606, "antipolar_along_c": 0.604}, "mean_stress_in_the_plane_GPa": 6.8}, "gap_eV": {"r²SCAN+rVV10": 4.0, "HSE06": 5.09}}}}, "easiest_uniform_route": {"r²SCAN+rVV10": "by the tetragonal structure", "r²SCAN": "with the layers changing roles", "PBEsol": "by the tetragonal structure", "LDA": "by the tetragonal structure", "HSE06": "with the layers changing roles", "note": "r²SCAN+rVV10 counts the second band with the layers changing roles. The other methods have only the first bands."}, "lowest_free_path_found": {"search": "PET-MAD relaxed 14 paths, towards 3 reversed states. The one that was kept, by its r²SCAN+rVV10 top, began as the route across the cation planes, taken by single rows of oxygen. It has 9 high summits in PET-MAD, of which r²SCAN+rVV10 refined 1. No path began from the second, lower band with the layers changing roles, which might have led to a lower one.", "barrier_meV_per_formula_unit": {"r²SCAN+rVV10": 32.6, "r²SCAN": 30.3, "PBEsol": 25.4, "LDA": 28.9, "HSE06": 36.5}, "PET-MAD": {"deepest_well_on_the_way_under_both_polar_states_meV_per_formula_unit": 42}, "r²SCAN+rVV10": {"barrier_eV_per_cell": 1.04, "barrier_over_the_lowest_uniform_one": 0.67, "rows_of_oxygen_at_the_top": {"under a fifth of the way": 0, "on their way": 5, "over four fifths of the way": 3}}, "top": {"r²SCAN+rVV10": {"a_b_c_A": [5.308, 5.015, 5.094], "angles_deg": [92.0, 91.1, 91.5], "volume_per_cation_site_A3": 33.86, "by_element": {"Ca": {"coordination": 5.9, "bond_A": 2.292, "bader_charge_e": 1.58}, "Hf": {"coordination": 6.6, "bond_A": 2.13, "bader_charge_e": 2.72}, "O": {"coordination": 3.4, "bond_A": 2.13, "bader_charge_e": -1.36}}, "mean_anion_shifts_from_fluorite_A": {"tetragonal_along_a": 0.287, "polar_along_c": 0.749, "antipolar_along_c": 0.744}, "mean_stress_in_the_plane_GPa": 3.3}, "gap_eV": {"r²SCAN+rVV10": 4.41, "HSE06": 5.55}}}, "changes": {"from": "HfO2 with Ca on 3.12% of the cation sites and compensating vacancies on 1.56% of the O sites, as a (111) film at 0% biaxial strain", "the barrier to uniform reversal by the tetragonal structure, in meV per formula unit": {"r²SCAN+rVV10": -18.0, "r²SCAN": -22.6, "PBEsol": -17.1, "LDA": -17.5, "HSE06": -13.3, "methods_agree_on_the_sign": "yes"}, "the barrier to uniform reversal with the layers changing roles, in meV per formula unit": {"r²SCAN+rVV10": -23.0, "r²SCAN": -23.9, "PBEsol": -18.6, "HSE06": -23.1, "methods_agree_on_the_sign": "yes among these, but there is no value in LDA", "note": "The other case's record lists a doubt on this."}, "the barrier to uniform reversal across the cation planes, in meV per formula unit": {"r²SCAN+rVV10": 3.9, "r²SCAN": 2.3, "PBEsol": 0.8, "LDA": 4.9, "HSE06": 1.5, "methods_agree_on_the_sign": "too close to tell"}, "the barrier on the lowest free path found, in meV per formula unit": {"r²SCAN+rVV10": -20.3, "r²SCAN": -22.2, "PBEsol": -25.0, "LDA": -24.8, "HSE06": -14.5, "methods_agree_on_the_sign": "yes"}, "the polarisation that reverses by the tetragonal structure, in μC/cm²": {"r²SCAN+rVV10": -5.0, "r²SCAN": -5.5, "PBEsol": -4.9, "LDA": -4.5, "methods_agree_on_the_sign": "yes"}, "the polarisation that reverses across the cation planes, in μC/cm²": {"r²SCAN+rVV10": 3.5, "r²SCAN": 3.9, "PBEsol": 3.3, "LDA": 2.8, "methods_agree_on_the_sign": "yes"}}, "r²SCAN+rVV10_structure_at_the_top_by_the_tetragonal_structure": {"cell_A": [[10.449, -0.072, -0.175], [-0.23, 10.171, -0.175], [-0.23, -0.072, 10.154]], "fractional_positions": {"Ca": "0.0013 0.0023 0.0176", "Hf": "0.0108 0.0124 0.5081; 0.9977 0.2489 0.2573; 0.9912 0.2571 0.7714; 0.0064 0.5066 0.0228; 0.0098 0.5053 0.5022; 0.9980 0.7547 0.2628; 0.0064 0.7370 0.7537; 0.2477 0.9978 0.2555; 0.2292 0.9983 0.7605; 0.2557 0.2326 0.0036; 0.2553 0.2487 0.5083; 0.2513 0.4979 0.2577; 0.2341 0.4938 0.7634; 0.2599 0.7406 0.0069; 0.2573 0.7529 0.5091; 0.5034 0.0019 0.0122; 0.5010 0.0140 0.5136; 0.4935 0.2516 0.2672; 0.5014 0.2590 0.7610; 0.5019 0.4985 0.0123; 0.5032 0.5122 0.5152; 0.4984 0.7510 0.2691; 0.5038 0.7530 0.7584; 0.7463 0.9969 0.2551; 0.7412 0.0115 0.7532; 0.7472 0.2433 0.0153; 0.7608 0.2416 0.5037; 0.7439 0.4917 0.2640; 0.7493 0.5027 0.7642; 0.7410 0.7420 0.0216; 0.7613 0.7460 0.5103", "O": "0.1516 0.1373 0.1459; 0.1024 0.1426 0.3902; 0.1523 0.1297 0.6323; 0.1081 0.1302 0.8777; 0.0915 0.3878 0.1532; 0.1605 0.3949 0.4029; 0.0828 0.3852 0.6470; 0.1523 0.3730 0.8976; 0.1554 0.6275 0.1356; 0.1046 0.6410 0.3891; 0.1497 0.6356 0.6405; 0.1009 0.6166 0.8853; 0.1041 0.8781 0.1646; 0.1654 0.9006 0.4133; 0.0837 0.8857 0.6491; 0.1465 0.8636 0.8920; 0.3994 0.1188 0.1367; 0.3546 0.1265 0.3857; 0.4001 0.1334 0.6326; 0.3520 0.0970 0.8926; 0.3424 0.3645 0.1489; 0.4060 0.3732 0.3993; 0.3398 0.3738 0.6523; 0.4054 0.3497 0.9055; 0.4032 0.6186 0.1405; 0.3547 0.6267 0.3874; 0.3998 0.6306 0.6345; 0.3504 0.6024 0.8933; 0.3492 0.8683 0.1454; 0.4080 0.8714 0.3981; 0.3413 0.8747 0.6532; 0.4173 0.8474 0.9064; 0.6447 0.1204 0.1354; 0.6039 0.1261 0.3849; 0.6468 0.1433 0.6357; 0.5976 0.1297 0.8861; 0.5931 0.3721 0.1460; 0.6549 0.3770 0.3992; 0.5869 0.4032 0.6584; 0.6557 0.3848 0.8999; 0.6482 0.6173 0.1418; 0.6050 0.6286 0.3907; 0.6532 0.6422 0.6423; 0.5998 0.6301 0.8913; 0.5979 0.8712 0.1460; 0.6616 0.8794 0.4004; 0.5875 0.8989 0.6553; 0.6819 0.8921 0.9047; 0.8839 0.1322 0.1413; 0.8566 0.1110 0.3886; 0.8986 0.1179 0.6364; 0.8488 0.1365 0.8809; 0.8449 0.3761 0.1445; 0.9056 0.3617 0.3992; 0.8302 0.3591 0.6552; 0.9014 0.3941 0.8906; 0.8980 0.6258 0.1361; 0.8541 0.6141 0.3905; 0.9009 0.6081 0.6363; 0.8557 0.6666 0.8817; 0.8490 0.8702 0.1422; 0.9103 0.8615 0.4043; 0.8411 0.8591 0.6726"}}, "notes_on_the_results": {"doubts": ["In LDA the band with the layers changing roles turns sharply at its highest image, which thus wasn't climbing when the band ended. So that barrier is only that image's height, and may be no saddle's.", "In PET-MAD the free path passes through a structure 42 meV per formula unit below both polar states. The barrier that is given counts from the start, and the climb out of that structure is larger."]}, "run_times": ["tighter r²SCAN+rVV10 relaxations of the phases in our DFT code, 6 runs (95 atoms): 79 to 226 s each on 8 vCPUs (AMD EPYC, Intel Xeon).", "one route's r²SCAN+rVV10 relaxations and elastic bands in our DFT code, with starts and steps from PET-MAD, 4 runs (95 atoms): 929 to 1,263 s each on 8 vCPUs (AMD EPYC, Intel Xeon).", "a search for paths with PET-MAD, and its r²SCAN+rVV10 saddles in our DFT code, 2 runs (95 atoms): 938 to 1,529 s each on 16 vCPUs (AMD EPYC, Intel Xeon).", "r²SCAN+rVV10 single points in our DFT code, with a search for lower electronic states and Bader charges (95 atoms): 3,036 s on 8 vCPUs (Intel Xeon).", "the phases, bands and saddle relaxed again in r²SCAN, in our DFT code, with steps from PET-MAD (95 atoms): 3,927 s on 8 vCPUs (Intel Xeon).", "tighter r²SCAN relaxations of the phases in our DFT code (95 atoms): 297 s on 8 vCPUs (AMD EPYC).", "r²SCAN single points in our DFT code, with a search for lower electronic states (95 atoms): 1,911 s on 8 vCPUs (Intel Xeon).", "the phases, bands and saddle relaxed again in PBEsol, in our DFT code, with steps from PET-MAD (95 atoms): 1,895 s on 8 vCPUs (Intel Xeon).", "tighter PBEsol relaxations of the phases in our DFT code (95 atoms): 347 s on 8 vCPUs (Intel Xeon).", "PBEsol single points in our DFT code, with a search for lower electronic states (95 atoms): 199 s on 8 vCPUs (AMD EPYC).", "the phases, bands and saddle relaxed again in LDA, in our DFT code, with steps from PET-MAD (95 atoms): 1,492 s on 8 vCPUs (Intel Xeon).", "tighter LDA relaxations of the phases in our DFT code (95 atoms): 226 s on 8 vCPUs (Intel Xeon).", "LDA single points in our DFT code, with a search for lower electronic states (95 atoms): 443 s on 8 vCPUs (Intel Xeon).", "HSE06 single points in our DFT code, with a search for lower electronic states (95 atoms): 4,739 s on 16 vCPUs (Intel Xeon).", "r²SCAN+rVV10 single points in our DFT code, with a search for lower electronic states and Berry phases (95 atoms): 4,107 s on 8 vCPUs (Intel Xeon).", "r²SCAN single points in our DFT code, with a search for lower electronic states and Berry phases (95 atoms): 6,327 s on 8 vCPUs (Intel Xeon).", "PBEsol single points in our DFT code, with a search for lower electronic states and Berry phases (95 atoms): 790 s on 8 vCPUs (Intel Xeon).", "LDA single points in our DFT code, with a search for lower electronic states and Berry phases (95 atoms): 888 s on 8 vCPUs (Intel Xeon).", "r²SCAN+rVV10 single points in our DFT code, with a search for lower electronic states (95 atoms): 603 s on 8 vCPUs (Intel Xeon).", "HSE06 single points in our DFT code, with a search for lower electronic states (95 atoms): 79 s on one H100."]}